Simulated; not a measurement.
{"formula": "Mg3Al2Se6", "space_group": "R3", "property": "spontaneous polarisation and its reversal", "method": {"name": "r²SCAN+rVV10, by the Berry phase along a path from a relaxed non-polar structure, at 0 K", "program": "The DFT code, with our own scripts for that structure, the path, the branch and the barrier", "known_error": "In our tests on 22 ferroelectric phases, the polarisation at 0 K was typically 28% from the one measured at finite temperature and usually too high, by half or more in all five with barriers under 5 meV per atom. At worst it was 6.6 times the measured one in SrBi₂Ta₂O₉ and 3.5 times in Sn₂P₂S₆, or 1.9 and 2.3 times other published values, which we took up only after seeing those misses. No measurement tests the barrier or the field."}, "notes": ["The polarisation is the change from the reference, a non-polar structure halfway to the reversed crystal, on the one branch that the Berry phase follows over 7 points of a path from there to the crystal, which are interpolated and not relaxed. It is the charge that this route carries, and one that moves other atoms, or turns whole molecules, can give another size or the opposite sign.", "The reference was relaxed with its symmetry held, and is given with its own axes, origin and order of sites.", "The shifts of the crystal's sites run from the reference to the crystal, and are measured from the mean of the Se atoms.", "The ideal field comes from the path's steepest slope of the energy against the polarisation, with the whole crystal turning over at once. Real crystals switch at far lower fields, by moving the walls between domains, if they don't break down first.", "Of five far references that were found, DFT was given only the two that a learned potential, PET-OMat, chose after relaxing each itself. No value here is the potential's.", "References were sought only in the crystal's primitive cell. An antipolar order that needs a larger cell wasn't tried, and could lie far lower, even below the crystal.", "The remaining notes are on the crystal's structure and ground state.", "The gap in r²SCAN+rVV10 is typically 20 to 30% too narrow, by our tests."], "caution": "Some of these results are doubtful; see the notes after them.", "structure": {"cell": {"a": 7.109, "c": 19.646}, "sites": [["Mg", "9b", 0.0048, 0.3133, 0], ["Al", "3a", 0, 0, 0.1686], ["Al", "3a", 0, 0, 0.5046], ["Se", "3a", 0, 0, 0.2907], ["Se", "3a", 0, 0, 0.6276], ["Se", "3a", 0, 0, 0.9449], ["Se", "9b", 0.0251, 0.3348, 0.1315]], "relaxed_in": "r²SCAN+rVV10", "starting_structure": "a calculated one, made by putting other elements into a structure from the Materials Project or the Crystallography Open Database and relaxing it with the learned potential PET-OMat"}, "values": {"spontaneous_polarisation_μC_per_cm2": 53.2, "switching_barrier_upper_bound_meV_per_atom": 77.6, "polar_well_depth_upper_bound_meV_per_atom": 60.8, "ideal_switching_field_upper_bound_MV_per_cm": 33.5, "its_components_along_the_axes_μC_per_cm2": {"c": 53.2}, "quanta_between_branches_μC_per_cm2": {"c": 110}, "shifts_along_the_polarisation_Å": {"Mg": 0.79, "Al1": 1.06, "Al2": 0.65, "Se1": -0.04, "Se2": 0.17, "Se3": -0.44, "Se4": 0.1}, "reference_band_gap_eV": 1.83, "reference_energy_above_the_crystal_meV_per_atom": 60.8, "reference_structure": {"space_group": "R32", "cell": {"a": 7.559, "c": 16.842}, "sites": [["Mg", "9d", 0.3319, 0, 0], ["Al", "6c", 0, 0, 0.1785], ["Se", "3a", 0, 0, 0], ["Se", "6c", 0, 0, 0.3259], ["Se", "9e", 0.3523, 0, 0.5]]}}, "ground_state": {"method": "r²SCAN+rVV10", "program": "dft", "energy_above_hull_meV_per_atom": 49, "magnetic_order": "none"}, "notes_on_the_results": {"notes": ["The path has a hump, 58% of the way from the crystal to the reference. It may be far smaller or absent on a better path, and another route could be easier. Without the hump, the barrier would be the reference's own height.", "The path has a gap at every point that was calculated.", "The search went on to far references, which take a large shear, or a shift of over 1.2 Å for some atom or 0.56 Å as a root mean square. Their paths' values are printed only for comparison, since a real crystal may well not switch by so long a route.", "A far one, in space group P-1, lies 223 meV per atom above the crystal. Its unrelaxed path's barrier is 279 meV per atom, and it carries 53.2 μC/cm².", "A far one, in space group P-1, lies 223 meV per atom above the crystal. Its unrelaxed path's barrier is 303 meV per atom, and it carries 53.2 μC/cm²."]}, "run_times": {"this_property": ["r²SCAN+rVV10 relaxation, 2 runs (11 atoms, 50 k-points): 14 s (2 steps) and 37 s (8 steps) on 4 vCPUs (AMD EPYC).", "r²SCAN+rVV10 relaxation, 4 runs (11 atoms): from 16 s (90 k-points, 5 steps) to 23 s (48 k-points, 13 steps) on 16 vCPUs (AMD EPYC), summing to 78 s.", "r²SCAN+rVV10 single point (11 atoms, 175 k-points): 20 s on 4 vCPUs (AMD EPYC).", "r²SCAN+rVV10 single point, 2 runs (11 atoms, 180 k-points): 10 to 13 s each on 16 vCPUs (AMD EPYC).", "r²SCAN+rVV10 single point with band energies, 2 runs (11 atoms, 50 k-points): 10 s (bands at 3 k-points) and 17 s (bands at 32 k-points) on 4 vCPUs (AMD EPYC).", "r²SCAN+rVV10 single point with band energies, 4 runs (11 atoms, 100 k-points): from 9 s (bands at 23 k-points) to 16 s (bands at 275 k-points) on 16 vCPUs (AMD EPYC), summing to 49 s.", "r²SCAN+rVV10 single point with Berry-phase polarisation, 7 runs (11 atoms, 5×5×5 k-mesh): 17 to 23 s each on 4 vCPUs (AMD EPYC), summing to 2.5 min.", "r²SCAN+rVV10 single point with Berry-phase polarisation, 20 runs (11 atoms, 6×6×6 k-mesh): 12 to 26 s each on 16 vCPUs, summing to 6.4 min.", "The learned potential PET-OMat, screening of polarisation-switching paths (11 atoms, 5 paths): 31 s on 4 vCPUs (AMD EPYC).", "Together these used 2.7 vCPU-hours."]}}